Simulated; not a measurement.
{"formula": "LaCo2GaC", "space_group": "Cmcm", "property": "magnetic ground state among collinear orders", "method": {"name": "r²SCAN", "program": "dft", "known_error": "On metals of V to Ni other than oxides and halides in our tests, it told rightly whether a magnet has a net moment or is an antiferromagnet in 82 of 96, made strong magnets' net moments 14% too large on average, and gave moments to 13 of 22 that have no magnetic order. Its competing phases and elements may have used any of our builds. Put on one zero, their energies agreed within 0.13 meV per atom in nine of ten, but about one magnetic run in fifty ended in another state."}, "notes": ["The moments are spins alone, and a site's is that within a sphere whose radius is about 0.4 of its atom's shortest bond.", "r²SCAN puts the magnetic metals Cr, Fe and Co too low in energy beside many of their compounds, so one that has been made can seem unstable, most of all where that element is among its competing phases.", "Plain r²SCAN's moments in the antiferromagnetic metals that we tested were about right where the measured ones are large, but 1 to 2 μB too high where those are about 2 μB or less. Plain r²SCAN also gives moments, small or large, to many metals that have no magnetic order."], "caution": "Some of these results are doubtful; see the notes after them.", "values": {"magnetic_order": "antiferromagnetic", "kind_of_order_is_decided_in_this_method": true, "net_moment_μB_per_formula_unit": 0.0, "site_moments_μB": {"Co": [1.02, -1.02], "Ga": [0.05, -0.05]}, "list_of_orders": [{"order": "the ground state's order (spins opposed in none of the Co–Co pairs at 2.55 Å, none at 2.98 Å and all at 3.48 Å)", "energy_meV_per_magnetic_atom": -11.7}, {"order": "spins opposed in none of the Co–Co pairs at 2.55 Å, half at 2.98 Å and all at 3.48 Å (0.8 μB on Co)", "energy_meV_per_magnetic_atom": -9.4}, {"order": "spins opposed in all of the Co–Co pairs at 2.55 Å, none at 2.98 Å and all at 3.48 Å (0.6 μB on Co)", "energy_meV_per_magnetic_atom": -7.9}, {"order": "spins opposed in none of the Co–Co pairs at 2.55 Å, all at 2.98 Å and all at 3.48 Å (0.6 μB on Co)", "energy_meV_per_magnetic_atom": -5.2}, {"order": "no moments", "energy_meV_per_magnetic_atom": 0}]}, "structure": {"cell": {"a": 4.116, "b": 10.789, "c": 6.831}, "sites": [["La", "4c", 0, 0.4408, 0.25], ["Co", "8f", 0, 0.1576, 0.0692], ["Ga", "4c", 0, 0.7257, 0.25], ["C", "4a", 0, 0, 0]], "relaxed_in": "r²SCAN", "starting_structure": "a calculated one from the Alexandria database"}, "ground_state": {"method": "r²SCAN", "program": "dft", "energy_above_hull_meV_per_atom": 136}, "notes_on_the_results": {"notes": ["By their coarse meshes of k-points, the list's energies can be several meV off.", "Spins are parallel out to 3.02 Å, and opposed in all of the Co–Co pairs at 3.53 Å and in none at 4.12 Å. The spins form (010) layers 2.0 to 3.4 Å apart, two up and two down.", "This is the lowest state found from 15 collinear starts. The list's distances and energies, per Co, are from rougher runs with fewer k-points, on the structure relaxed from parallel spins. With the two compared states relaxed and with the full k-points, this state lies 18.0 meV per Co below the state without moments. The list leaves out further states, from −2.6 up."]}}